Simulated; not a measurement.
{"formula": "TlI", "space_group": "Cmcm", "property": "orbital make-up of the electronic states", "method": {"name": "r²SCAN+rVV10, with Löwdin's projections of the states", "program": "our DFT code", "known_error": "In our tests on 61 crystals, our DFT code and VASP agreed within 0.05 eV on a centre and 1 point on a share nine times in ten, but another choice of orbitals often changes a share by 10 to 60% of itself, and typically moves a centre by 0.1 eV, or by 0.3 for an early metal's d and 0.7 for a metal's p."}, "notes": ["Our DFT code projects the states on free atoms' orbitals, made orthogonal by Löwdin's method, and our own script averages over energy, so counts and shares are approximate.", "A shell's centre is the mean energy of the middle 80% of its filled states, over all its element's atoms, and its marks are the means around their 10% and 90% points. Its count includes its share of the bonds, so a formally empty shell has one too.", "Energies are from the valence-band top, and states are counted down to −17 eV. A shell may have gaps between its marks, so its centre is a mean and needn't be a level. Weight in a distant band can pull a mark far out, and the centre too.", "The shares of the highest filled and the lowest empty state are means over any states that are degenerate with them. Those within 0.3 eV can differ, since a flatter band nearby can outweigh that state.", "The rest of the states lies in shells that aren't named, such as most elements' outer s, or in no orbital, as between the atoms.", "These states are calculated without spin–orbit coupling, which would split I 5p and Tl 6p.", "The remaining notes are on the crystal's structure and ground state.", "Without spin–orbit coupling, the gap in r²SCAN+rVV10 of a halide of Tl or Pb is typically about 10% too narrow.", "With spin–orbit coupling a gap in r²SCAN+rVV10 is usually too narrow, so it needn't be nearer the real one than the gap without."], "structure": {"cell": {"a": 4.598, "b": 12.843, "c": 5.174}, "sites": [["Tl", "4c", 0, 0.1041, 0.25], ["I", "4c", 0, 0.3625, 0.25]], "relaxed_in": "r²SCAN+rVV10", "starting_structure": "a measured one from the Crystallography Open Database"}, "values": {"filled_shells": {"Tl 6s": {"electrons_per_atom": 1.9, "centre_eV": -4.11, "lower_mark_eV": -5.5, "upper_mark_eV": -0.6}, "Tl 6p": {"electrons_per_atom": 1.0, "centre_eV": null, "lower_mark_eV": null, "upper_mark_eV": -1.0}, "I 5p": {"electrons_per_atom": 5.2, "centre_eV": -1.44, "lower_mark_eV": -3.4, "upper_mark_eV": -0.5}}, "shares_within_0.3_eV_of_the_valence_band_top_percent": {"I 5p": 71, "Tl 6s": 24, "Tl 6p": 4, "the rest": 1}, "shares_within_0.3_eV_of_the_conduction_band_bottom_percent": {"Tl 6p": 79, "I 5p": 4, "Tl 6s": 2, "the rest": 15}, "shares_of_the_highest_filled_state_percent": {"I 5p": 64, "Tl 6s": 32, "Tl 6p": 3, "the rest": 1}, "shares_of_the_lowest_empty_state_percent": {"Tl 6p": 79, "Tl 6s": 1, "I 5p": 1, "the rest": 19}}, "ground_state": {"method": "r²SCAN+rVV10", "program": "our DFT code", "energy_above_hull_meV_per_atom": 0, "magnetic_order": "none"}, "notes_on_the_results": {"notes": ["Part of Tl 6p lies far down, among the s bands, which pull its lower mark down to −11.9 eV, and can pull its centre too, which comes out at −3.56 eV, so neither is given as a value."]}, "run_times": {"this_property": ["Our DFT code, r²SCAN+rVV10 single point with density of states (4 atoms, 180 k-points, 1,859-point k-mesh for the density of states): 11 s on 16 vCPUs (AMD EPYC)."]}}